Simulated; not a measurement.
{"material": "amorphous SiO₂/largely crystalline HfO₂ with an oxide layer of 50% Ga and 50% Y", "family": "dipole layers between amorphous silica and largely crystalline hafnia", "design": {"dopant": "Ga", "codopant": "Y", "share": 50}, "added_cations_1e14_per_cm2": {"Ga": 3.63, "Y": 3.63}, "method": "Learned potentials made this structure. NEP89 quenched the two films, and PET-MAD relaxed them, and then, with every mass set to 25 u, melted the middle of the stack at 5000 K, held it at 3200 K for 4.5 ps, cooled it to 1400 K in 9 ps and then to 100 K, and relaxed it. r²SCAN at 500 eV (PAW, Γ point, dipole correction) then relaxed it for up to 12 steps, towards 0.12 eV/Å. Atoms tagged 0 stayed where the potentials put them, and those tagged 2 moved as one body. The undoped stacks' and crystalline oxides' values were calculated beforehand in the DFT code, with the same PAW files. A threshold shift is the vacuum step of a blank, which is the same stack with a layer of HfO₂, less this stack's.", "check_against_measurements": "This method missed its check: for six elements, differences between mean shifts were 0.32 V off, where 0.25 was allowed and predicting no change gives 0.44. That supports a large change's direction, and not its size. The other quantities are unchecked. No measured shift was compared for Ga. Measured with Y alone, in other stacks: −0.14 V for 0.1 nm of its oxide, and −0.22 V for 0.7 nm (Zheng et al., IEEE Transactions on Electron Devices, 2022).", "limits": "There is no silicon channel, gate metal or fixed charge, and the layer was put at the interface by hand. The potentials have no explicit long-range electrostatics. PET-MAD's energies favour large dipoles more than r²SCAN's do, so it probably exaggerates differences between layers. The slab's free faces can set its gap. The melt's height is fixed by an assumed volume for each oxide, which the added thickness mostly repeats.", "note": "This is one small glass. Its step scatters from glass to glass by 0.6 to 1.2 V, depending on the layer, so only the mean of many is a prediction. A state's shares are as the DFT code divides it among the atoms, and another division would give other shares.", "zero_of_the_shifts": "The blank only adds HfO₂ to HfO₂, which should shift nothing, yet its vacuum step lies 0.26 ± 0.05 V from that of the stack with no layer, for an unknown cause. So the zero of these shifts is unsure by about that much, and those from the blank were mostly more negative than the measured ones. This layer's mean shift is negative from the blank and positive from the stack with no layer, so the calculation doesn't show which way it moves a threshold.", "threshold_shift_of_all_cells_V": {"mean": -0.249, "standard_error": 0.071, "cells": 126, "mean_from_the_stack_with_no_layer": 0.009}, "r2SCAN": {"vacuum_step_hafnia_less_silica_eV": -0.178, "slab_gap_eV": 3.074, "highest_filled_state_shares": {"O": 0.94, "Si": 0.0, "Hf": 0.03, "Y": 0.02, "Ga": 0.01}, "lowest_empty_state_shares": {"O": 0.5, "Si": 0.5, "Hf": 0.0, "Y": 0.0, "Ga": 0.0}, "threshold_shift_V": -1.41, "largest_force_left_eV_per_angstrom": 0.096, "dopants": {"Ga": {"effective_coordination_number": 3.93, "oxygen_bond_angstrom": 1.848, "share_of_its_oxygens_on_Si": 0.31, "share_of_its_oxygens_on_Hf": 0.46}, "Y": {"effective_coordination_number": 4.99, "oxygen_bond_angstrom": 2.261, "share_of_its_oxygens_on_Si": 0.41, "share_of_its_oxygens_on_Hf": 0.41}}, "Si_O_Si_bridges": 42, "oxygens_on_one_Si": 11, "O_O_bonds": 0}, "structure_from_the_learned_potentials": {"cell_angstrom": [10.5, 10.5, 29.0], "elements": "O Si O O Si O O O O O O O Si Si O O Si Si O O Si O O O O O O Si Si O Si Si O Si Si Si O Si O O O Si Si O O O O O Si Si O O Si Si O O O O O O Si O O O O Si O O O O Si O O O O Hf O O Hf O O O O O O O Hf O O O O O O Hf O O O O Hf O O O Hf Hf O O Hf Hf O O O O O O O O Hf O Hf O Hf Hf O Hf O Hf O Hf O Hf Hf O Hf O O Hf O Hf Hf O O Hf O Hf O O Y O Ga Ga O O O O O O Y Y O Ga Ga O Y O", "tags": "11101010001001110000010010011111101100010101111100010010000101001011001012222211221111222121212211221211112221111112122212222121211121212221121111111111111111111111", "positions_angstrom": [[2.711, 3.008, 10.302], [1.827, 8.288, 11.98], [6.703, 5.708, 16.77], [10.174, 3.996, 5.477], [6.474, 3.237, 11.2], [6.128, 1.006, 5.955], [5.354, 3.981, 10.242], [4.032, 7.667, 8.578], [0.287, 7.834, 7.793], [8.171, 8.088, 8.143], [4.64, 10.372, 13.354], [9.475, 1.37, 5.868], [5.433, 10.312, 6.85], [4.102, 3.235, 9.444], [8.577, 6.63, 11.9], [2.766, 2.301, 14.007], [9.619, 8.668, 8.543], [2.504, 10.096, 7.111], [2.319, 4.42, 5.856], [2.261, 8.677, 6.309], [0.765, 8.012, 6.249], [6.739, 7.264, 10.096], [1.303, 0.606, 6.738], [10.314, 9.224, 5.638], [9.051, 9.055, 12.88], [5.412, 8.695, 6.532], [7.575, 3.194, 5.779], [3.388, 5.928, 12.233], [5.56, 7.782, 11.092], [7.703, 4.236, 11.465], [5.852, 9.368, 13.737], [8.617, 9.089, 14.474], [0.073, 4.142, 9.98], [4.936, 7.294, 7.274], [8.499, 5.151, 12.575], [1.365, 3.819, 10.977], [6.409, 2.52, 8.082], [6.594, 1.3, 9.143], [6.242, 6.45, 7.722], [9.89, 4.59, 13.049], [8.523, 5.543, 8.701], [9.46, 7.974, 11.752], [10.264, 0.127, 6.522], [7.247, 1.846, 10.484], [2.132, 5.203, 11.469], [4.739, 1.693, 9.572], [7.468, 5.112, 13.922], [6.178, 8.358, 12.469], [9.132, 2.937, 6.186], [0.816, 5.0, 6.11], [6.099, 10.469, 8.332], [2.188, 8.053, 10.433], [6.217, 2.586, 6.456], [9.75, 4.507, 8.575], [4.561, 6.516, 11.265], [9.269, 3.171, 7.79], [0.504, 5.069, 7.708], [4.152, 6.164, 6.398], [0.719, 6.55, 5.545], [4.627, 9.064, 10.536], [3.755, 4.588, 6.628], [4.055, 5.014, 13.333], [2.544, 9.824, 8.703], [3.454, 4.271, 8.192], [9.598, 8.563, 10.199], [7.463, 6.754, 8.714], [5.807, 2.785, 12.599], [7.233, 9.986, 14.315], [3.888, 0.28, 6.708], [4.923, 3.544, 6.13], [3.356, 8.71, 9.565], [9.679, 10.195, 7.985], [1.382, 7.671, 19.879], [2.697, 2.51, 21.503], [10.471, 2.501, 21.697], [4.101, 7.751, 21.993], [2.729, 0.753, 23.454], [7.981, 0.753, 23.454], [10.131, 4.312, 17.921], [3.891, 7.625, 19.721], [10.465, 5.998, 21.702], [7.975, 4.252, 23.468], [1.323, 3.753, 18.813], [4.304, 9.569, 17.852], [10.406, 1.83, 16.009], [5.21, 3.672, 15.446], [9.348, 4.248, 21.993], [2.725, 4.25, 23.463], [0.29, 0.746, 23.512], [1.242, 6.06, 17.812], [2.688, 5.996, 21.506], [3.983, 5.596, 17.677], [7.938, 5.996, 21.507], [7.688, 6.152, 19.369], [7.948, 2.512, 21.507], [10.472, 9.496, 21.694], [9.033, 0.831, 19.902], [3.713, 4.271, 19.94], [1.439, 2.501, 23.085], [7.978, 7.749, 23.458], [4.128, 2.505, 17.922], [5.536, 7.756, 23.523], [5.48, 4.118, 17.5], [0.718, 0.143, 16.876], [3.878, 0.681, 19.862], [9.109, 4.259, 19.805], [4.101, 4.252, 21.992], [6.69, 2.504, 23.09], [5.218, 9.501, 21.701], [7.818, 2.365, 14.824], [1.665, 0.801, 18.592], [9.168, 6.172, 18.012], [1.567, 8.867, 17.672], [6.581, 4.39, 19.206], [8.478, 7.607, 15.121], [0.286, 7.749, 23.518], [8.357, 1.299, 16.302], [5.541, 0.752, 23.515], [9.353, 7.747, 21.99], [5.534, 4.252, 23.522], [7.983, 9.659, 19.255], [4.107, 0.754, 21.989], [2.726, 7.749, 23.46], [6.685, 6.001, 23.093], [5.222, 2.505, 21.7], [7.808, 2.499, 19.425], [5.214, 6.004, 21.706], [2.757, 9.391, 19.248], [2.695, 9.5, 21.504], [2.721, 5.998, 19.42], [0.046, 7.736, 18.447], [9.051, 2.579, 17.852], [1.438, 9.496, 23.085], [2.095, 4.45, 15.46], [7.947, 9.499, 21.506], [2.691, 2.447, 19.356], [0.284, 4.248, 23.519], [9.358, 0.748, 21.988], [6.688, 9.501, 23.087], [6.539, 0.795, 19.735], [6.736, 7.82, 18.84], [1.434, 5.996, 23.089], [9.063, 7.814, 19.924], [5.331, 0.785, 18.198], [2.044, 9.789, 12.508], [9.457, 10.095, 15.442], [3.084, 1.293, 12.246], [0.437, 7.558, 12.21], [2.48, 5.902, 16.432], [8.221, 5.838, 15.613], [7.125, 10.37, 17.415], [5.284, 8.522, 15.006], [1.078, 2.708, 12.106], [2.822, 7.352, 12.917], [9.656, 4.689, 15.948], [9.613, 9.512, 18.022], [5.235, 7.66, 17.044], [3.129, 9.066, 14.577], [3.217, 7.413, 15.95], [6.543, 3.453, 14.173], [3.587, 3.776, 14.57], [2.074, 0.017, 15.585], [0.452, 3.256, 14.37], [6.631, 2.354, 17.523]]}, "structure_after_r2SCAN": {"cell_angstrom": [10.5, 10.5, 29.0], "elements": "O Si O O Si O O O O O O O Si Si O O Si Si O O Si O O O O O O Si Si O Si Si O Si Si Si O Si O O O Si Si O O O O O Si Si O O Si Si O O O O O O Si O O O O Si O O O O Si O O O O Hf O O Hf O O O O O O O Hf O O O O O O Hf O O O O Hf O O O Hf Hf O O Hf Hf O O O O O O O O Hf O Hf O Hf Hf O Hf O Hf O Hf O Hf Hf O Hf O O Hf O Hf Hf O O Hf O Hf O O Y O Ga Ga O O O O O O Y Y O Ga Ga O Y O", "tags": "11101010001001110000010010011111101100010101111100010010000101001011001012222211221111222121212211221211112221111112122212222121211121212221121111111111111111111111", "positions_angstrom": [[2.701, 3.035, 10.281], [1.789, 8.294, 11.914], [6.588, 5.767, 16.665], [10.174, 3.996, 5.477], [6.456, 3.27, 11.137], [6.128, 1.006, 5.955], [5.358, 4.013, 10.156], [4.032, 7.667, 8.578], [0.287, 7.834, 7.793], [8.171, 8.088, 8.143], [4.599, 10.411, 13.233], [9.475, 1.37, 5.868], [5.433, 10.312, 6.85], [4.09, 3.248, 9.43], [8.546, 6.681, 11.819], [2.789, 2.292, 13.875], [9.619, 8.668, 8.543], [2.504, 10.096, 7.111], [2.319, 4.42, 5.856], [2.261, 8.677, 6.309], [0.765, 8.012, 6.249], [6.718, 7.295, 10.067], [1.303, 0.606, 6.738], [10.314, 9.224, 5.638], [8.998, 9.135, 12.768], [5.412, 8.695, 6.532], [7.575, 3.194, 5.779], [3.367, 5.961, 12.18], [5.527, 7.785, 11.057], [7.667, 4.291, 11.38], [5.787, 9.402, 13.654], [8.543, 9.159, 14.351], [0.056, 4.147, 9.964], [4.936, 7.294, 7.274], [8.454, 5.206, 12.495], [1.344, 3.831, 10.954], [6.409, 2.52, 8.082], [6.594, 1.3, 9.143], [6.242, 6.45, 7.722], [9.861, 4.637, 12.89], [8.523, 5.543, 8.701], [9.442, 8.01, 11.715], [10.264, 0.127, 6.522], [7.239, 1.863, 10.472], [2.103, 5.216, 11.446], [4.715, 1.702, 9.569], [7.418, 5.2, 13.821], [6.142, 8.354, 12.431], [9.132, 2.937, 6.186], [0.816, 5.0, 6.11], [6.099, 10.469, 8.332], [2.134, 8.003, 10.37], [6.217, 2.586, 6.456], [9.75, 4.507, 8.575], [4.531, 6.513, 11.185], [9.269, 3.171, 7.79], [0.504, 5.069, 7.708], [4.152, 6.164, 6.398], [0.719, 6.55, 5.545], [4.578, 9.066, 10.529], [3.755, 4.588, 6.628], [4.057, 5.067, 13.277], [2.544, 9.824, 8.703], [3.454, 4.271, 8.192], [9.63, 8.591, 10.178], [7.463, 6.754, 8.714], [5.74, 2.835, 12.507], [7.164, 10.054, 14.192], [3.888, 0.28, 6.708], [4.923, 3.544, 6.13], [3.324, 8.691, 9.557], [9.679, 10.195, 7.985], [1.253, 7.758, 19.627], [2.557, 2.58, 21.242], [10.331, 2.572, 21.437], [3.961, 7.822, 21.732], [2.589, 0.823, 23.193], [7.841, 0.824, 23.194], [9.999, 4.351, 17.687], [3.77, 7.685, 19.412], [10.325, 6.069, 21.441], [7.835, 4.323, 23.208], [1.191, 3.753, 18.518], [4.135, 9.654, 17.569], [10.287, 1.917, 15.863], [5.142, 3.731, 15.326], [9.208, 4.319, 21.732], [2.585, 4.321, 23.203], [0.15, 0.817, 23.252], [1.1, 6.104, 17.589], [2.549, 6.066, 21.245], [3.835, 5.648, 17.441], [7.798, 6.066, 21.247], [7.562, 6.207, 19.104], [7.808, 2.582, 21.247], [10.332, 9.567, 21.433], [8.903, 0.903, 19.642], [3.587, 4.334, 19.664], [1.299, 2.571, 22.825], [7.838, 7.82, 23.198], [3.98, 2.544, 17.674], [5.397, 7.826, 23.262], [5.32, 4.168, 17.365], [0.575, 0.201, 16.664], [3.755, 0.739, 19.604], [8.991, 4.373, 19.545], [3.961, 4.323, 21.732], [6.55, 2.575, 22.829], [5.078, 9.571, 21.44], [7.757, 2.446, 14.613], [1.536, 0.825, 18.39], [9.013, 6.253, 17.693], [1.43, 8.914, 17.4], [6.448, 4.429, 19.037], [8.435, 7.68, 14.989], [0.147, 7.82, 23.257], [8.227, 1.375, 16.103], [5.401, 0.823, 23.255], [9.213, 7.818, 21.729], [5.394, 4.323, 23.261], [7.852, 9.716, 19.013], [3.967, 0.825, 21.728], [2.586, 7.82, 23.2], [6.545, 6.072, 22.832], [5.082, 2.576, 21.439], [7.654, 2.55, 19.194], [5.074, 6.074, 21.446], [2.599, 9.476, 18.985], [2.556, 9.57, 21.244], [2.586, 6.076, 19.175], [-0.089, 7.792, 18.197], [8.886, 2.663, 17.628], [1.298, 9.567, 22.824], [1.994, 4.468, 15.257], [7.808, 9.57, 21.245], [2.559, 2.497, 19.116], [0.144, 4.318, 23.258], [9.218, 0.819, 21.727], [6.548, 9.572, 22.826], [6.395, 0.85, 19.508], [6.598, 7.895, 18.639], [1.294, 6.067, 22.829], [8.935, 7.843, 19.664], [5.197, 0.838, 17.961], [2.014, 9.809, 12.374], [9.384, 10.179, 15.281], [3.086, 1.295, 12.125], [0.403, 7.59, 12.224], [2.331, 5.943, 16.203], [8.143, 5.938, 15.555], [7.006, 10.435, 17.201], [5.216, 8.586, 14.926], [1.032, 2.694, 12.035], [2.811, 7.389, 12.838], [9.564, 4.733, 15.728], [9.488, 9.565, 17.807], [5.063, 7.69, 16.934], [3.057, 9.166, 14.495], [3.068, 7.458, 15.746], [6.466, 3.564, 14.057], [3.524, 3.79, 14.447], [1.92, 0.135, 15.358], [0.36, 3.272, 14.216], [6.488, 2.411, 17.313]]}, "run_times": ["melt and quench of 2 cells with the learned potential PET-MAD, 64 runs (164 atoms): 1,965 to 5,488 s each on 4 vCPUs (AMD EPYC, Intel Xeon).", "r²SCAN relaxation, 127 runs (164 atoms): 103 to 983 s each on 16 vCPUs (AMD EPYC, Intel Xeon).", "HSE06 single point, 4 runs (164 atoms): 441 to 606 s each on 16 vCPUs (AMD EPYC)."]}